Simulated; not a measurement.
{"formula": "Sr6Mn5O15", "space_group": "R32", "property": "lattice thermal conductivity", "of": {"temperature_K": 600}, "method": {"name": "the phonons' Boltzmann equation with three-phonon, four-phonon and isotope scattering but none by spins, and wave-like tunnelling between branches, on forces from r²SCAN+U", "program": "The DFT code, phono3py 4.13 and FourPhonon 1.3, with our own scripts for the force constants", "known_error": "In our tests near 300 K, some in PBEsol, crystals that were too anharmonic for this method or had imaginary modes came out at 0.3 to 4 times the measured value."}, "notes": ["The crystal is taken as perfectly ordered, and any mixing of its elements on one kind of site, as in a solid solution, would usually lower the conductivity, and greatly if their masses differ widely.", "The forces are those of the antiferromagnetic state that was calculated, at 0 K. Heat that the spins carry is left out, and so is their scattering of phonons. That scattering would lower the lattice's part, above all where the spins are disordered. In our test at 300 K, MnF₂, MnO and MnTe, and NiO and Fe₂O₃ with a U, came out at 0.7 to 1.4 times their measured conductivities, but Cr₂O₃ at 3.4 times.", "An element's sites are numbered in the order in which the structure lists them.", "Wavevectors q are in the reciprocal axes of the conventional cell.", "The remaining notes are on the crystal's structure and ground state.", "In our tests on oxides, the gap in r²SCAN with a U missed measured ones by 0.5 eV on average, and was about as often too wide as too narrow.", "r²SCAN+U can choose the wrong magnetic order, or give one to a crystal that really has none."], "caution": "Some of these results are doubtful; see the notes after them.", "structure": {"cell": {"a": 9.561, "c": 12.683}, "sites": [["Sr", "9d", 0.3546, 0, 0], ["Sr", "9e", 0.6679, 0, 0.5], ["Mn", "3a", 0, 0, 0], ["Mn", "6c", 0, 0, 0.2057], ["Mn", "6c", 0, 0, 0.4037], ["O", "9e", 0.1523, 0, 0.5], ["O", "18f", 0.0116, 0.1635, 0.1246], ["O", "18f", 0.0095, 0.8484, 0.6868]], "relaxed_in": "r²SCAN+U (U = 1.7 eV on Mn)", "starting_structure": "a guess, made by putting other elements into another crystal's structure, and relaxing or resizing it with learned potentials"}, "values": {"conductivity_W_per_m_K": null}, "ground_state": {"method": "r²SCAN+U", "program": "dft", "energy_above_hull_meV_per_atom": 17, "magnetic_order": "antiferromagnetic"}, "notes_on_the_results": {"notes": ["The conductivity isn't settled, since at 600 K the calculated widths of its phonons are on average 8.3% of their frequencies, and we trust this perturbation theory only up to 8%. Without four-phonon scattering, whose calculated rates are unsure once they are so high, the mean width would be 5.1%. The fitted force constants give no imaginary phonon.", "The solution itself came to 1.39 W/(m K), as a mean over directions. That and the figures below may be far off, and count as no values. In our tests, crystals that were too anharmonic mostly came out at 0.4 to 0.9 times their measured conductivities, but CuI at 4 times. The force constants were fitted to the forces in 28 randomly displaced supercells, with Born charges found by perturbation theory with PBEsol+U, on the crystal as relaxed in that, with a U of 3.9 eV on Mn.", "By direction, the solution came to 0.92 W/(m K) in the plane of a and b, and 2.31 along c.", "The heat capacity is 3.01 MJ/(m³ K). In displacements as large as classical thermal motion's, the cubic forces are 20% of the harmonic ones. The strongest bonds set that figure, which says little of a loosely held atom. Over all the modes, most of which carry little heat, the phonons' widths are on average 8.3% of their frequencies, and would be 5.1% without four-phonon scattering. Four-phonon collisions make 25% of the scattering of those that carry the heat.", "Half of the heat is carried by phonons below 64 cm⁻¹, and nine tenths below 352, in a spectrum that reaches 716. Half is carried by free paths of over 3.2 nm, in modes that hold 0.79% of the heat capacity. Half is carried by phonons that are faster than 2.8 km/s, and half by those that live longer than 1.3 ps. These medians follow whichever modes still carry the heat, so more scattering can raise them. Those figures are of the mean over directions. In the worst one, half of the heat is carried by modes that hold 0.13% of the heat capacity, and the carriers' velocities have a median component that way of 2.1 km/s, and their lifetimes a median of 2.4 ps. In the best, those are 1.3%, 2.3 km/s and 0.41 ps.", "By frequency, in steps of 100 cm⁻¹ from zero, the shares of the heat are 58, 16, 11, 5, 4 and 1%, with 4% above 600. By branch, counted from the lowest at each wavevector, the first 6 carry 20, 23, 13, 1, 0 and 0%, and the other 72 together 43%.", "These are the 8 modes with the largest shares of the heat on this mesh of 225 wavevectors, each with its number of equivalent wavevectors, its frequency, speed and lifetime, and their joint share: branch 3 at q = (1/5, 0, 0), ×6, 47 cm⁻¹, 5.4 km/s, 2.4 ps, 6.6%; branch 2 at q = (1/5, 0, 0), ×6, 27 cm⁻¹, 3.3 km/s, 6.3 ps, 6.4%; branch 1 at q = (1/5, 0, 0), ×6, 21 cm⁻¹, 2.5 km/s, 8.1 ps, 4.8%; branch 1 at q = (1/5, 0, 1/3), ×6, 36 cm⁻¹, 2.9 km/s, 4.5 ps, 3.2%; branch 2 at q = (0, 1/5, 1/3), ×6, 44 cm⁻¹, 3.1 km/s, 3.6 ps, 3.1%; branch 2 at q = (1/5, 0, 1/3), ×6, 43 cm⁻¹, 3.5 km/s, 2.8 ps, 3.0%; branch 1 at q = (0, 1/5, 1/3), ×6, 34 cm⁻¹, 2.9 km/s, 3.6 ps, 2.7%; branch 2 at q = (0, 0, 1/3), ×2, 24 cm⁻¹, 2.7 km/s, 7.8 ps, 2.2%. The modes nearest Γ also stand for the longer waves that the mesh misses, so their shares, and those of the lowest frequencies, depend on the mesh. The four-phonon rates are sampled at random, so the lifetime and share of a mode that is scattered mostly that way can be far off.", "It would be 20% higher without four-phonon scattering, the same with one isotope of each element, and the same by relaxation times, which treat every collision as resisting the flow. Tunnelling between modes gives 56% of it, or 0.78 W/(m K), which is left out of the shares of the heat above. Our own correction for the longest sound waves, which phono3py's mesh samples poorly, gives 7% of the conductivity. In grains of 100 nm, whose walls scatter every phonon, it is 1.34 W/(m K), or 96% as much. That includes 0.78 W/(m K) of tunnelling, which was calculated again with the walls' scattering added to the modes' widths. Of the heat in those grains, tunnelling aside, half is carried below 67 cm⁻¹ and nine tenths below 403, and the lowest three branches carry 52%. With tunnelling, the conductivity within such a grain is 0.88 W/(m K) along a, 0.88 along b and 2.27 along c. Tunnelling isn't calculated again for the mean values without four-phonon scattering and with one isotope of each element, but is held at 0.78 W/(m K).", "By the fitted force constants, the lowest optical mode at Γ is 77 cm⁻¹, with 64% of its kinetic energy on O (50% on O2) and 33% on Sr (28% on Sr2); and the lowest mode of the waves that double the cell, at q = (0, 1/2, 1), is 60 cm⁻¹, moving the atoms mostly along c, with 51% of its kinetic energy on Sr (31% on Sr2 and 21% on Sr1), 26% on Mn (10% on Mn3) and 23% on O (12% on O2). A mode can be low because its atoms are heavy, so these shares needn't show which atom is held most loosely.", "At 600 K its phonons are strongly damped. Heat then also shifts their frequencies, which is left out, and can change the value by a third or more.", "A separate calculation of its harmonic spectrum, by frozen waves, found no imaginary mode at its own wavevectors."]}, "run_times": {"this_property": ["Drawing of randomly displaced supercells: 5 s on 4 vCPUs (AMD EPYC).", "r²SCAN+U single point, 32 runs (spin-polarised): from 57 s (208 atoms, 2 k-points) to 13 min (260 atoms, 12 k-points) on 16 vCPUs (AMD EPYC), summing to 79 min.", "PBEsol+U single point (52 atoms, 16 k-points, spin-polarised): 24 s on 4 vCPUs (AMD EPYC).", "PBEsol+U single point (52 atoms, 4×4×4 k-mesh, spin-polarised): 26 s on 16 vCPUs (AMD EPYC).", "PBEsol+U relaxation (52 atoms, 16 k-points, spin-polarised, 6 steps): 22 s on 16 vCPUs (AMD EPYC).", "PBEsol+U single point with band energies, 2 runs (52 atoms, 4×4×4 k-mesh, spin-polarised): 38 s (bands at 28 k-points) and 57 s (bands at 26 k-points) on 16 vCPUs (AMD EPYC).", "PBEsol+U DFPT permittivity and Born charges with their ground state (52 atoms, 50 k-points, further k-points of its own for the field's response, spin-polarised): 1.8 min on 16 vCPUs (AMD EPYC).", "phono3py and FourPhonon, phonon Boltzmann transport with three-phonon scattering and randomly sampled four-phonon processes, after a fit of force constants to given forces (26 atoms, 225 three-phonon q-points): 4.4 min on 16 vCPUs (AMD EPYC).", "Together these used 23 vCPU-hours."]}}